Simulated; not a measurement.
{"formula": "Sm6IrO12", "space_group": "R-3", "property": "relaxed structure and formation energy", "method": {"name": "r²SCAN", "program": "our DFT code", "known_error": "On compounds of trivalent lanthanides with 4f in the core in our tests, it missed measured volumes by 1.5% and five formation enthalpies by 0.1 eV per atom on average. Its competing phases and elements may have used any of our builds. Put on one zero, their energies agreed within 0.13 meV per atom in nine of ten, but about one magnetic run in fifty ended in another state."}, "notes": ["A learned potential took the relaxation's first steps, and DFT finished it. No distortion of lower symmetry was looked for, except any that an order of spins or orbitals brings, so the crystal may be unstable against one.", "The values with spin–orbit coupling rest on a further run, with no atom moved and the spins started along c. All the others leave it out.", "The hull is built from a list of measured and predicted phases of these elements, in the same method. Most of those were relaxed by a learned potential and then loosely by DFT, which in a few left the potential's cell as it was.", "A label such as O1 counts that element's sites, in the structure's order.", "The formation energy is relative to rhombohedral Sm, fcc Ir and O₂ molecules.", "Our list of phases has no other structure of this formula, so none was compared.", "Sm is calculated as trivalent, with its 4f electrons held in the core, so their moment and levels are left out. Its PAW file is pslibrary's, regenerated with an added f projector that was set by agreement with VASP.", "Holding 4f in the core leaves false steps in formation energy from one lanthanide to the next. In our tests against measurement, and relative to La₂O₃, the sesquioxides in plain r²SCAN are bound too weakly by 0.4 eV for each Pr, 0.25 for Nd and 0.1 for Sm, and too strongly by up to 0.1 for Tb to Er and 0.2 for Tm. Gd's and Lu's, with 4f in the valence, are 0.15 and 0.2 too weak on that scale. The steps are smaller in alloys. The energy above the hull mostly cancels these steps. A frozen 4f shell overstates the lanthanides' contraction. In our r²SCAN tests against measured cells, insulators' volumes were typically 2% too large with Pr or Nd and 1 to 2% too small with Dy to Tm, against 0.5% too large with Y, La or Lu. Sm's empty 4f level may really lie below the conduction band, and narrow the gap.", "Its gap is called direct or indirect in the zone of the magnetic cell, which is twice as large as the crystal's primitive cell and folds its bands.", "With spin–orbit coupling a gap in r²SCAN is usually too narrow, so it needn't be nearer the real one than the gap without.", "Its values with spin–orbit coupling are our DFT code's without it, plus the changes that VASP finds in r²SCAN, since our DFT code can't add it with our PAW files that hold 4f electrons in the core.", "The magnetic orders were compared without spin–orbit coupling, which is strong on Ir, and can change which is lowest.", "r²SCAN can choose the wrong magnetic order, or give one to a crystal that really has none."], "caution": "Some of these results are doubtful; see the notes after them.", "structure": {"cell": {"a": 9.987, "c": 9.567}, "sites": [["Sm", "18f", 0.0455, 0.2565, 0.6448], ["Ir", "3a", 0, 0, 0], ["O", "18f", 0.0359, 0.2255, 0.4028], ["O", "18f", 0.0424, 0.1829, 0.8914]], "relaxed_in": "r²SCAN", "before_relaxation": {"source": "a calculated one from the Alexandria database", "space_group": "R-3", "cell": {"a": 10.062, "c": 9.639}, "sites": [["Sm", "18f", 0.0448, 0.2559, 0.6445], ["Ir", "3a", 0, 0, 0], ["O", "18f", 0.0355, 0.2252, 0.4027], ["O", "18f", 0.041, 0.1837, 0.891]]}}, "values": {"formation_energy_eV_per_atom": -3.159, "energy_above_hull_meV_per_atom": 0, "band_gap_eV": 1.08, "gap_is_direct": true, "least_direct_gap_eV": 1.08, "density_g_per_cm3": 7.76, "volume_Å3_per_atom": 14.5, "magnetic_order_without_4f_moments": "antiferromagnetic", "kind_of_order_is_decided_in_this_method": true, "net_moment_without_4f_moments_μB_per_formula_unit": 0.0, "formation_energy_with_spin_orbit_eV_per_atom": -3.15, "band_gap_with_spin_orbit_eV": 0.91, "dimensions_of_bonding": 3, "is_polar": false, "nearest_neighbours_Å": {"Ir–O": 1.95, "Sm–O": 2.26}, "neighbours": {"Sm": "7 O at 2.26 to 2.68 Å", "Ir": "6 O at 1.95 Å [IrO₆ octahedron, angles 86 to 94°]", "O1": "4 Sm at 2.26 to 2.33 Å", "O2": "1 Ir at 1.95 Å and 3 Sm (1 at 2.47, 1 at 2.49 and 1 at 2.68 Å)"}, "shortest_distances_of_other_pairs_Å": {"Sm–Sm": 3.64, "Sm–Ir": 3.65}, "lowest_mixture_of_other_formulas": [{"formula": "Sm3IrO7", "space_group": "P2_12_12_1", "share_of_atoms": 0.579, "formation_energy_eV_per_atom": -2.874, "structure_is_by_analogy": true}, {"formula": "Sm2O3", "space_group": "Ia-3", "share_of_atoms": 0.263, "formation_energy_eV_per_atom": -3.729, "structure_is_from": "the Materials Project"}, {"formula": "Sm2O2(O2)", "space_group": "C2/m", "share_of_atoms": 0.158, "formation_energy_eV_per_atom": -3.156, "structure_is_by_analogy": true}], "energy_above_that_mixture_meV_per_atom": -15}, "notes_on_the_results": {"notes": ["Through its 7 O, Sm shares edges with 8 Sm and 1 Ir, and corners with 2 Sm and 1 Ir. Through its 6 O, Ir shares edges with 6 Sm, and corners with 6 Sm.", "The relaxed crystal is itself among the listed phases, one from Alexandria.", "In VASP's r²SCAN, the gap with spin–orbit coupling is 0.92 eV, against 1.09 eV without it. Its band edges weren't searched for again with spin–orbit coupling, so its gap with that may be too wide.", "Without a U, the gap in r²SCAN of a compound with moments on an open d shell can be several times too narrow."]}, "run_times": {"relaxation_and_ground_state": ["The learned potential PET-OMat, first guess at the structure, which DFT may not use (19 atoms): 9 s on 4 vCPUs (Intel Xeon).", "Our DFT code, r²SCAN single point, 5 runs (19 atoms): from 5 s (3×3×3 k-mesh, light settings) to 21 s (54 k-points, spin-polarised) on 4 vCPUs (Intel Xeon), summing to 49 s.", "Our DFT code, r²SCAN single point, 5 runs (spin-polarised): from 6 s (38 atoms, 16 k-points, light settings) to 63 s (38 atoms, 80 k-points) on 16 vCPUs (Intel Xeon), summing to 1.9 min.", "Our DFT code, r²SCAN relaxation (19 atoms, 54 k-points, spin-polarised, 6 steps): 14 s on 16 vCPUs (Intel Xeon).", "Our DFT code, r²SCAN single point (38 atoms, 96 k-points, spin-polarised): 2.7 min on 32 vCPUs (Intel Xeon).", "Our DFT code, r²SCAN single point with band energies, 3 runs (38 atoms, 96 k-points, spin-polarised): from 73 s (bands at 15 k-points) to 1.8 min (bands at 48 k-points) on 16 vCPUs (Intel Xeon), summing to 4.5 min."]}}